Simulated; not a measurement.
{"formula": "Sc2Pt4GaSi3", "space_group": "P-4m2", "property": "plasma frequency and Fermi velocity", "method": {"name": "r²SCAN", "program": "The DFT code and BoltzTraP2 26.3.1", "known_error": "In our tests on 28 metals, its plasma frequencies missed the measured ones by 13% in the median and were mostly too high, most of all in the magnets Fe and FeSn, at 1.7 and 2.6 times the measured."}, "notes": ["BoltzTraP2 interpolated the bands from 819 irreducible k-points. The sums over the Fermi surface are at 300 K, without spin–orbit coupling. The plasma frequency is Drude's, unscreened. All electrons are taken to have one mean free path λ, which isn't calculated. Correlations that make electrons heavier are left out."], "structure": {"cell": {"a": 3.933, "c": 10.605}, "sites": [["Sc", "2g", 0, 0.5, 0.2421], ["Pt", "1a", 0, 0, 0], ["Pt", "1b", 0.5, 0.5, 0], ["Pt", "2g", 0, 0.5, 0.6443], ["Ga", "1c", 0.5, 0.5, 0.5], ["Si", "1d", 0, 0, 0.5], ["Si", "2g", 0, 0.5, 0.8606]], "relaxed_in": "r²SCAN", "starting_structure": "a calculated one from the Alexandria database"}, "values": {"plasma_frequency_eV": 4.1, "rms_fermi_velocity_1e5_m_per_s": 4.7, "resistivity_times_mean_free_path_1e-16_ohm_m2": 14.9, "lowest_plasma_frequency_eV": 4.1, "highest_plasma_frequency_eV": 4.12, "resistivity_times_mean_free_path_along_best_axis_1e-16_ohm_m2": 14.3, "resistivity_times_mean_free_path_along_worst_axis_1e-16_ohm_m2": 16.2}, "ground_state": {"method": "r²SCAN", "program": "dft", "energy_above_hull_meV_per_atom": 70, "magnetic_order": "none"}, "notes_on_the_results": {"notes": ["The plasma frequency is 4.10 eV in the ab plane and 4.12 along c, with a root mean square of 4.10. On their own k-mesh, these sums have 0.48 states per eV and atom at the Fermi level.", "The resistivity times λ is 14.3 × 10⁻¹⁶ Ω m² in the ab plane and 16.2 along c, with a harmonic mean of 14.9."]}, "run_times": {"this_property": ["r²SCAN single point with band energies (10 atoms, 294 k-points, bands at 56 k-points): 21 s on 4 vCPUs (AMD EPYC).", "r²SCAN single point with band energies, 6 runs (10 atoms, 294 k-points): from 11 s (bands at 140 k-points) to 24 s (bands at 320 k-points) on 16 vCPUs, summing to 1.9 min.", "BoltzTraP2, band interpolation and Boltzmann transport, 4 runs (10 atoms, 7 bands): from 4 s (56 irreducible k-points) to 9 s (819 irreducible k-points) on 4 vCPUs (AMD EPYC), summing to 24 s.", "Together these used 33 vCPU-minutes."]}}